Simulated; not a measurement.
{"material": "Pt(001) on RuO₂(110) (rutile structure)", "family": "metal films on metallic oxides", "design": {"metal": "Pt(001)", "substrate": "RuO2(110)"}, "interface": "Pt(001) on RuO₂(110) (rutile structure)", "metal_structure": "fcc", "model": "A clean film on a clean face, at 0 K. It is strained to a common cell with at least six of its atoms to a layer, and never to a smaller one or a multiple of that, even where the two lattices match, so it usually meets the face at many different sites. The work of adhesion is the work to part them, or twice the metal's surface energy if that is less. The contact angle follows from it by the Young–Dupré equation.", "method": "r²SCAN+rVV10 with PAW at 450 eV, in the DFT code. The learned potential PET-MAD searched for the face's reconstruction and the film's placing, and DFT relaxed the lowest that it found, with the ceramic's lower half held and the film's outer layers rigid. There is no dipole correction. Each material's crystal and surface energy, and an insulator's band edges, were calculated once beforehand, and aren't among this design's timed runs.", "check_against_measurements": {"summary": "No measurement of wetting was found for these crystals, so the values are unchecked. On insulating oxides and halides, the same method's changes were 0.73 J/m² off, against 0.84 for predicting none.", "properties": {}}, "caution": "Some of these results are doubtful; see the notes after them.", "work_of_adhesion_J_per_m2": 2.01, "work_to_part_J_per_m2": 2.01, "work_to_part_before_sides_relax_J_per_m2": 2.49, "work_to_part_by_PET_MAD_J_per_m2": 1.39, "given_back_as_sides_relax_J_per_m2": {"film": 0.16, "ceramic": 0.33}, "contact_angle_degrees": 101, "metal_surface_energy_J_per_m2": 2.5, "ceramic_surface_energy_mean_of_both_faces_J_per_m2": 1.71, "first_layer_above_highest_ceramic_atom_angstrom": 1.55, "first_layer_to_nearest_ceramic_atom": {"Pt–O": {"least_angstrom": 1.93, "mean_angstrom": 2.41, "film_atoms": 13, "film_atoms_near_the_least": 7, "near_means_within_angstrom": 0.35}, "Pt–Ru": {"least_angstrom": 2.9, "mean_angstrom": 3.18, "film_atoms": 13, "film_atoms_near_the_least": 6, "near_means_within_angstrom": 0.35}}, "in_the_top_angstrom_of_a_cell_of_the_bare_face": "1 O", "area_angstrom2": 98.0, "film_principal_strains": [0.0386, -0.0577], "angle_as_laid_between_film_shortest_in_plane_bond_and_face_shortest_repeat_degrees": 31.4, "k_mesh": [4, 2, 1], "crystals": ["RuO₂ is indexed in P42/mnm, with a = 4.467 Å, c = 3.104 Å, as DFT relaxed it. It started from the Crystallography Open Database's entry 9007541, which PET-MAD relaxed first."], "structure_relaxed_by_PET_MAD": {"cell_angstrom": [[-6.317, 0.0, 0.0], [0.0, -15.519, 0.0], [0.0, 0.0, 27.367]], "elements": ["O", "O", "O", "O", "O", "Ru", "Ru", "Ru", "Ru", "Ru", "Ru", "Ru", "Ru", "Ru", "Ru", "O", "O", "O", "O", "O", "O", "O", "O", "O", "O", "O", "O", "O", "O", "O", "O", "O", "O", "O", "O", "Ru", "Ru", "Ru", "Ru", "Ru", "Ru", "Ru", "Ru", "Ru", "Ru", "O", "O", "O", "O", "O", "O", "O", "O", "O", "O", "O", "O", "O", "O", "O", "O", "O", "O", "O", "O", "Ru", "Ru", "Ru", "Ru", "Ru", "Ru", "Ru", "Ru", "Ru", "Ru", "O", "O", "O", "O", "O", "O", "O", "O", "O", "O", "O", "O", "O", "O", "O", "Pt", "Pt", "Pt", "Pt", "Pt", "Pt", "Pt", "Pt", "Pt", "Pt", "Pt", "Pt", "Pt", "Pt", "Pt", "Pt", "Pt", "Pt", "Pt", "Pt", "Pt", "Pt", "Pt", "Pt", "Pt", "Pt", "Pt", "Pt", "Pt", "Pt", "Pt", "Pt", "Pt", "Pt", "Pt", "Pt", "Pt", "Pt", "Pt", "Pt", "Pt", "Pt", "Pt", "Pt", "Pt", "Pt", "Pt", "Pt", "Pt", "Pt", "Pt", "Pt"], "positions_angstrom": [[-3.16, -12.417, 5.5], [-3.16, -9.313, 5.5], [-3.16, -6.209, 5.5], [-3.16, -3.105, 5.5], [-3.16, -0.001, 5.5], [-0.001, -12.417, 6.749], [-0.001, -9.313, 6.749], [-0.001, -6.209, 6.749], [-0.001, -3.105, 6.749], [-0.001, -0.002, 6.749], [-3.16, -10.864, 6.582], [-3.16, -7.761, 6.582], [-3.16, -4.657, 6.582], [-3.16, -1.553, 6.582], [-3.16, -13.968, 6.582], [-5.114, -10.865, 6.62], [-5.114, -7.761, 6.62], [-5.114, -4.657, 6.62], [-5.114, -1.553, 6.62], [-5.114, -13.969, 6.62], [-1.205, -10.865, 6.62], [-1.205, -7.761, 6.62], [-1.205, -4.658, 6.62], [-1.205, -1.554, 6.62], [-1.205, -13.969, 6.62], [-3.159, -12.416, 7.896], [-3.159, -9.312, 7.896], [-3.159, -6.208, 7.896], [-3.159, -3.104, 7.896], [-3.159, -0.001, 7.896], [-0.0, -12.416, 8.608], [-0.0, -9.312, 8.608], [-0.0, -6.208, 8.608], [-0.0, -3.104, 8.608], [-0.0, -0.0, 8.608], [-3.159, -12.415, 9.824], [-3.159, -9.311, 9.824], [-3.159, -6.208, 9.824], [-3.159, -3.104, 9.824], [-3.159, 0.0, 9.824], [0.0, -10.863, 9.824], [0.0, -7.76, 9.824], [0.0, -4.656, 9.824], [0.0, -1.552, 9.824], [0.0, -13.967, 9.824], [-1.929, -10.863, 9.824], [-1.929, -7.76, 9.824], [-1.929, -4.656, 9.824], [-1.929, -1.552, 9.824], [-1.929, -13.967, 9.824], [-4.388, -10.863, 9.824], [-4.388, -7.76, 9.824], [-4.388, -4.656, 9.824], [-4.388, -1.552, 9.824], [-4.388, -13.967, 9.824], [-0.006, -12.41, 11.082], [0.004, -9.316, 11.087], [0.004, -6.205, 11.071], [-0.001, -3.104, 11.089], [-0.004, -0.004, 11.076], [-3.144, -12.419, 11.742], [-3.163, -9.311, 11.742], [-3.143, -6.207, 11.748], [-3.15, -3.104, 11.734], [-3.17, -0.008, 11.749], [-0.026, -12.427, 13.052], [0.024, -9.302, 13.069], [0.001, -6.217, 13.004], [-0.001, -3.107, 13.087], [0.006, 0.005, 13.015], [-3.161, -10.866, 12.952], [-3.14, -7.756, 12.956], [-3.156, -4.66, 12.95], [-3.159, -1.553, 12.952], [-3.181, -13.974, 12.956], [-5.104, -10.888, 13.068], [-5.081, -7.749, 13.006], [-5.092, -4.671, 13.04], [-5.103, -1.561, 13.03], [-5.108, -13.963, 12.992], [-1.218, -10.845, 13.081], [-1.214, -7.762, 13.005], [-1.212, -4.66, 13.032], [-1.224, -1.537, 13.064], [-1.239, -13.984, 13.012], [-3.133, -12.425, 14.147], [-3.207, -9.303, 14.143], [-3.079, -6.183, 14.302], [-3.14, -3.109, 14.095], [-3.283, -0.011, 14.3], [-3.294, -2.989, 16.012], [-0.74, -1.929, 15.739], [-4.816, -0.479, 15.763], [-4.344, -6.498, 15.886], [-1.649, -5.602, 15.826], [-5.715, -4.175, 15.716], [-2.603, -9.098, 15.988], [-6.585, -7.879, 15.665], [-3.828, -12.488, 15.971], [-1.198, -11.462, 15.857], [-5.244, -10.13, 15.799], [-2.086, -15.11, 15.91], [-6.161, -13.705, 15.674], [-5.153, -2.448, 17.858], [-2.693, -1.293, 17.946], [-0.249, -0.08, 17.786], [-6.12, -6.054, 17.792], [-3.677, -4.841, 17.936], [-1.23, -3.686, 17.824], [-4.67, -8.406, 17.856], [-2.229, -7.263, 17.91], [-5.608, -12.024, 17.864], [-3.186, -10.824, 17.962], [-0.755, -9.616, 17.866], [-4.147, -14.396, 17.897], [-1.703, -13.245, 17.862], [-3.164, -3.071, 19.904], [-0.735, -1.877, 19.904], [-4.622, -0.684, 19.904], [-4.136, -6.652, 19.904], [-1.707, -5.459, 19.904], [-5.594, -4.265, 19.904], [-2.679, -9.04, 19.904], [-6.566, -7.846, 19.904], [-3.65, -12.621, 19.904], [-1.221, -11.428, 19.904], [-5.108, -10.234, 19.904], [-2.193, -15.009, 19.904], [-6.08, -13.815, 19.904], [-5.108, -2.474, 21.867], [-2.679, -1.28, 21.867], [-0.249, -0.087, 21.867], [-6.08, -6.056, 21.867], [-3.65, -4.862, 21.867], [-1.221, -3.668, 21.867], [-4.622, -8.443, 21.867], [-2.193, -7.249, 21.867], [-5.594, -12.024, 21.867], [-3.165, -10.831, 21.867], [-0.735, -9.637, 21.867], [-4.136, -14.412, 21.867], [-1.707, -13.218, 21.867]]}, "structure_relaxed_by_DFT": {"cell_angstrom": [[-6.317, 0.0, 0.0], [0.0, -15.519, 0.0], [0.0, 0.0, 27.367]], "elements": ["O", "O", "O", "O", "O", "Ru", "Ru", "Ru", "Ru", "Ru", "Ru", "Ru", "Ru", "Ru", "Ru", "O", "O", "O", "O", "O", "O", "O", "O", "O", "O", "O", "O", "O", "O", "O", "O", "O", "O", "O", "O", "Ru", "Ru", "Ru", "Ru", "Ru", "Ru", "Ru", "Ru", "Ru", "Ru", "O", "O", "O", "O", "O", "O", "O", "O", "O", "O", "O", "O", "O", "O", "O", "O", "O", "O", "O", "O", "Ru", "Ru", "Ru", "Ru", "Ru", "Ru", "Ru", "Ru", "Ru", "Ru", "O", "O", "O", "O", "O", "O", "O", "O", "O", "O", "O", "O", "O", "O", "O", "Pt", "Pt", "Pt", "Pt", "Pt", "Pt", "Pt", "Pt", "Pt", "Pt", "Pt", "Pt", "Pt", "Pt", "Pt", "Pt", "Pt", "Pt", "Pt", "Pt", "Pt", "Pt", "Pt", "Pt", "Pt", "Pt", "Pt", "Pt", "Pt", "Pt", "Pt", "Pt", "Pt", "Pt", "Pt", "Pt", "Pt", "Pt", "Pt", "Pt", "Pt", "Pt", "Pt", "Pt", "Pt", "Pt", "Pt", "Pt", "Pt", "Pt", "Pt", "Pt"], "positions_angstrom": [[-3.16, -12.417, 5.5], [-3.16, -9.313, 5.5], [-3.16, -6.209, 5.5], [-3.16, -3.105, 5.5], [-3.16, -0.001, 5.5], [-0.001, -12.417, 6.749], [-0.001, -9.313, 6.749], [-0.001, -6.209, 6.749], [-0.001, -3.105, 6.749], [-0.001, -0.002, 6.749], [-3.16, -10.864, 6.582], [-3.16, -7.761, 6.582], [-3.16, -4.657, 6.582], [-3.16, -1.553, 6.582], [-3.16, -13.968, 6.582], [-5.114, -10.865, 6.62], [-5.114, -7.761, 6.62], [-5.114, -4.657, 6.62], [-5.114, -1.553, 6.62], [-5.114, -13.969, 6.62], [-1.205, -10.865, 6.62], [-1.205, -7.761, 6.62], [-1.205, -4.658, 6.62], [-1.205, -1.554, 6.62], [-1.205, -13.969, 6.62], [-3.159, -12.416, 7.896], [-3.159, -9.312, 7.896], [-3.159, -6.208, 7.896], [-3.159, -3.104, 7.896], [-3.159, -0.001, 7.896], [-0.0, -12.416, 8.608], [-0.0, -9.312, 8.608], [-0.0, -6.208, 8.608], [-0.0, -3.104, 8.608], [-0.0, -0.0, 8.608], [-3.159, -12.415, 9.824], [-3.159, -9.311, 9.824], [-3.159, -6.208, 9.824], [-3.159, -3.104, 9.824], [-3.159, 0.0, 9.824], [0.0, -10.863, 9.824], [0.0, -7.76, 9.824], [0.0, -4.656, 9.824], [0.0, -1.552, 9.824], [0.0, -13.967, 9.824], [-1.929, -10.863, 9.824], [-1.929, -7.76, 9.824], [-1.929, -4.656, 9.824], [-1.929, -1.552, 9.824], [-1.929, -13.967, 9.824], [-4.388, -10.863, 9.824], [-4.388, -7.76, 9.824], [-4.388, -4.656, 9.824], [-4.388, -1.552, 9.824], [-4.388, -13.967, 9.824], [-0.006, -12.415, 11.073], [0.004, -9.315, 11.083], [0.005, -6.209, 11.061], [-0.003, -3.105, 11.084], [-0.004, -0.005, 11.067], [-3.138, -12.421, 11.713], [-3.16, -9.312, 11.714], [-3.143, -6.208, 11.718], [-3.145, -3.105, 11.709], [-3.165, -0.014, 11.72], [-0.012, -12.441, 13.031], [0.025, -9.3, 13.059], [0.016, -6.22, 12.981], [0.007, -3.113, 13.07], [0.008, 0.001, 12.996], [-3.151, -10.87, 12.918], [-3.136, -7.754, 12.923], [-3.144, -4.664, 12.918], [-3.156, -1.558, 12.924], [-3.174, -13.983, 12.921], [-5.095, -10.89, 13.05], [-5.062, -7.753, 12.976], [-5.074, -4.672, 13.007], [-5.093, -1.571, 13.006], [-5.086, -13.969, 12.951], [-1.209, -10.856, 13.067], [-1.22, -7.762, 12.978], [-1.207, -4.663, 13.002], [-1.224, -1.543, 13.052], [-1.243, -13.99, 12.979], [-3.162, -12.436, 14.077], [-3.154, -9.3, 14.07], [-3.08, -6.184, 14.249], [-3.126, -3.117, 14.044], [-3.278, -0.009, 14.245], [-3.347, -2.944, 15.952], [-0.784, -1.91, 15.744], [-4.844, -0.485, 15.684], [-4.368, -6.499, 15.82], [-1.65, -5.592, 15.765], [-5.716, -4.162, 15.703], [-2.647, -9.097, 15.942], [-6.606, -7.903, 15.686], [-3.814, -12.48, 15.914], [-1.247, -11.421, 15.868], [-5.232, -10.157, 15.773], [-2.088, -15.083, 15.856], [-6.158, -13.665, 15.68], [-5.16, -2.437, 17.816], [-2.687, -1.271, 17.868], [-0.25, -0.066, 17.776], [-6.129, -6.049, 17.776], [-3.69, -4.849, 17.845], [-1.253, -3.689, 17.781], [-4.662, -8.404, 17.804], [-2.234, -7.242, 17.839], [-5.612, -12.022, 17.826], [-3.192, -10.821, 17.891], [-0.755, -9.612, 17.841], [-4.151, -14.405, 17.814], [-1.722, -13.238, 17.823], [-3.166, -3.069, 19.808], [-0.736, -1.875, 19.808], [-4.623, -0.681, 19.808], [-4.137, -6.65, 19.808], [-1.708, -5.456, 19.808], [-5.595, -4.263, 19.808], [-2.68, -9.038, 19.808], [-6.567, -7.844, 19.808], [-3.652, -12.619, 19.808], [-1.222, -11.425, 19.808], [-5.109, -10.231, 19.808], [-2.194, -15.006, 19.808], [-6.081, -13.813, 19.808], [-5.109, -2.472, 21.77], [-2.68, -1.278, 21.77], [-0.25, -0.084, 21.77], [-6.081, -6.053, 21.77], [-3.652, -4.86, 21.77], [-1.222, -3.666, 21.77], [-4.623, -8.441, 21.77], [-2.194, -7.247, 21.77], [-5.595, -12.022, 21.77], [-3.166, -10.828, 21.77], [-0.736, -9.634, 21.77], [-4.138, -14.41, 21.77], [-1.708, -13.216, 21.77]]}, "notes_on_the_results": {"known_limit": "There is no Hubbard U, and no spin unless the metal is a magnet, so the oxide's metal ions at the cut face may be poorly described. "}, "run_times": ["search of a film's placings with PET-MAD (142 atoms): 77 s on 16 vCPUs (AMD EPYC).", "r²SCAN+rVV10 relaxation of a slab, 5 runs (52 to 142 atoms): 51 to 539 s each on 16 vCPUs (AMD EPYC, Intel Xeon)."]}